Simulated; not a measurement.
{"formula": "Y2CoGa10", "space_group": "I4/mmm", "property": "relaxed structure and formation energy", "method": {"name": "r²SCAN", "program": "dft", "known_error": "On alloys and other crystals with few anions or none in our tests, it missed measured formation enthalpies by 0.05 eV per atom and volumes by 1.5% on average. Its competing phases and elements may have used any of our builds. Put on one zero, their energies agreed within 0.13 meV per atom in nine of ten, but about one magnetic run in fifty ended in another state."}, "notes": ["The hull is built from a list of measured and predicted phases of these elements, in the same method. Most of those were relaxed by a learned potential and then loosely by DFT, which in a few left the potential's cell as it was.", "In our tests the cohesive energies of 22 transition metals missed by 0.4 eV per atom on average, and a compound carries its elements' errors in proportion.", "The states at the Fermi level are averaged over about 0.1 eV.", "A label such as Ga1 counts that element's sites, in the structure's order.", "The formation energy is relative to hcp Y (ferromagnetic in r²SCAN, unlike the real metal; the moments lower that metal by about 40 meV per Y atom), ferromagnetic fcc Co (lower in r²SCAN than its usual form) and α-Ga.", "Our list of phases has no other structure of this formula, so none was compared.", "r²SCAN puts the magnetic metals Cr, Fe and Co too low in energy beside many of their compounds, so one that has been made can seem unstable, most of all where that element is among its competing phases. In our tests, the formation energies of CoSb, Co₂P, Zr₂Co, HfCo₂, FeGe, FeSi and Cr₃Si lay about 0.1 to 0.2 eV per atom above measured ones, but those of Pt's alloys with Cr or Fe (CrPt₃, FePt, FePt₃ and Fe₃Pt) lay about as far below."], "values": {"formation_energy_eV_per_atom": -0.395, "energy_above_hull_meV_per_atom": 32, "cohesive_energy_eV_per_atom": 3.58, "band_gap_eV": 0.0, "states_at_fermi_level_per_eV_per_atom": 0.21, "unenhanced_sommerfeld_coefficient_mJ_per_K2_per_mol_of_atoms": 0.5, "density_g_per_cm3": 6.57, "volume_Å3_per_atom": 18.16, "magnetic_order": "none", "dimensions_of_bonding": 3, "is_polar": false, "nearest_neighbours_Å": {"Ga–Ga": 2.4, "Co–Ga": 2.45, "Y–Ga": 3.05}, "neighbours": {"Y": "16 Ga at 3.05 to 3.79 Å and 1 Co at 3.58 Å", "Co": "8 Ga at 2.45 Å [cube]", "Ga1": "8 Ga (4 at 2.57 and 4 at 2.96 Å) and 4 Y at 3.79 Å", "Ga2": "5 Ga (1 at 2.40 and 4 at 2.57 Å) and 4 Y at 3.39 Å", "Ga3": "5 Ga (1 at 2.40 and 4 at 2.62 Å) and 4 Y at 3.05 Å", "Ga4": "2 Co at 2.45 Å, 7 Ga (1 at 2.53, 2 at 2.62 and 4 at 2.96 Å) and 2 Y at 3.12 Å"}, "lowest_mixture_of_other_formulas": [{"formula": "YGa6", "space_group": "P4/nbm", "share_of_atoms": 0.431, "formation_energy_eV_per_atom": -0.345, "structure_is_from": "the Materials Project"}, {"formula": "Y4Co3Ga16", "space_group": "P4/mmm", "share_of_atoms": 0.354, "formation_energy_eV_per_atom": -0.512, "structure_is_from": "the Materials Project"}, {"formula": "YCoGa5", "space_group": "P4/mmm", "share_of_atoms": 0.215, "formation_energy_eV_per_atom": -0.449, "structure_is_from": "the Materials Project"}], "energy_above_that_mixture_meV_per_atom": 32}, "structure": {"cell": {"a": 4.185, "c": 26.959}, "sites": [["Y", "4e", 0, 0, 0.1329], ["Co", "2a", 0, 0, 0], ["Ga", "4d", 0, 0.5, 0.25], ["Ga", "4e", 0, 0, 0.3055], ["Ga", "4e", 0, 0, 0.3943], ["Ga", "8g", 0, 0.5, 0.0469]], "relaxed_in": "r²SCAN", "before_relaxation": {"source": "a guess, made by putting other elements into a known structure and scaling its cell", "space_group": "I4/mmm", "cell": {"a": 4.25, "c": 25.447}, "sites": [["Y", "4e", 0, 0, 0.1454], ["Co", "2a", 0, 0, 0], ["Ga", "4d", 0, 0.5, 0.25], ["Ga", "4e", 0, 0, 0.3026], ["Ga", "4e", 0, 0, 0.3956], ["Ga", "8g", 0, 0.5, 0.0495]]}}, "notes_on_the_results": {"notes": ["DFT reaches this structure both by itself and after a learned potential has taken the relaxation's first steps. No distortion of lower symmetry was looked for, except any that an order of spins or orbitals brings, so the crystal may be unstable against one.", "No lower state came from starting with parallel or opposed spins."]}, "run_times": {"relaxation_and_ground_state": ["The learned potential PET-OMat, first guess at the structure, which DFT may not use (13 atoms): 12 s on 4 vCPUs (Intel Xeon).", "r²SCAN single point, 7 runs (13 atoms): from 12 s (144 k-points, light settings) to 24 s (400 k-points) on 4 vCPUs (Intel Xeon), summing to 1.9 min.", "r²SCAN single point, 3 runs (26 atoms, spin-polarised, light settings): from 17 s to 37 s (both of those: 72 k-points) on 16 vCPUs, summing to 76 s.", "r²SCAN relaxation, 2 runs (13 atoms): 8 s (243 k-points, 6 steps) and 10 s (400 k-points, 5 steps) on 16 vCPUs (AMD EPYC).", "r²SCAN relaxation, 2 runs (13 atoms): 15 s (81 k-points, 4 steps) and 29 s (100 k-points, 7 steps) on 4 vCPUs (Intel Xeon).", "r²SCAN single point with band energies (13 atoms, 200 k-points, bands at 106 k-points): 11 s on 16 vCPUs (Intel Xeon).", "Together these used 40 vCPU-minutes."]}}